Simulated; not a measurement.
{"formula": "Tl2BiNpS4", "space_group": "P2/m", "property": "electric field gradients and quadrupole couplings", "method": {"name": "r²SCAN+rVV10", "program": "dft", "known_error": "In our tests on 74 crystals, none a known magnet or with a U, 83 quadrupole couplings lay typically 10% from the measured ones, but small ones can be far off, and in four salts with nearly degenerate d orbitals Fe's Mössbauer splittings were mostly 1.6 to 3 times too large."}, "notes": ["The gradients are for atoms at rest. Vzz is the tensor's principal value of largest size. A coupling is the size of eQVzz/h, for the isotope's tabulated quadrupole moment Q (Stone, IAEA, INDC(NDS)-0833, 2021, and for Bi arXiv:2503.19488). A site's number counts its element's sites in the structure's order. The gradients are calculated with harder PAW data than usual, which can change the gradients at elements other than Bi by about a tenth.", "Spin–orbit coupling is left out, which can move the gradients at and beside Tl, Bi and Np. In our tests it moved some heavy elements' by next to nothing, and Bi's in Bi₂Se₃ by over half.", "The gradients are those of the magnetic state, whose order, uneven filling of the orbitals or slight distortion can give a site a gradient or an asymmetry that the structure's symmetry forbids. Where it makes a site's atoms differ, the largest is given. An NQR line leaves out the hyperfine field of that order, which would split it.", "The remaining notes are on the crystal's structure and ground state.", "A partly filled 5f shell has several states in r²SCAN, and a calculation can end in one that is up to 0.1 eV per atom above the lowest, with another gap and another ranking of the magnetic orders.", "The ground state's moments on neptunium are the spins alone, without the orbital moments that spin–orbit coupling brings. The real moments on neptunium, and their order, may be quite different, or they may vanish.", "r²SCAN puts the filled 5f levels of neptunium too high and the empty ones too low, so the real gap may be much wider than r²SCAN's. The ground state leaves out spin–orbit coupling, which may narrow or close its gap.", "r²SCAN+rVV10 can choose the wrong magnetic order, or give one to a crystal that really has none."], "caution": "Some of these results are doubtful; see the notes after them.", "structure": {"cell": {"a": 7.123, "b": 4.109, "c": 7.76, "beta": 107.85}, "sites": [["Tl", "1a", 0, 0, 0], ["Tl", "1e", 0.5, 0.5, 0], ["Bi", "1f", 0, 0.5, 0.5], ["Np", "1g", 0.5, 0, 0.5], ["S", "2m", 0.2389, 0, 0.7093], ["S", "2n", 0.2672, 0.5, 0.2938]], "relaxed_in": "r²SCAN+rVV10", "starting_structure": "a calculated one from the Alexandria database"}, "values": {"sites": {"Tl1": {"Vzz_1e21_V_per_m2": -5.63, "asymmetry": 0.2}, "Tl2": {"Vzz_1e21_V_per_m2": -5.57, "asymmetry": 0.2}, "Bi": {"Vzz_1e21_V_per_m2": 7.18, "asymmetry": 0.77, "Vzz_axis": "at 39° to its shortest bond (to S)", "isotope": "209Bi", "quadrupole_coupling_size_MHz": 73.2, "highest_NQR_line_MHz": 11.6}, "Np": {"Vzz_1e21_V_per_m2": null}, "S1": {"Vzz_1e21_V_per_m2": -6.43, "asymmetry": 0.12, "isotope": "33S", "quadrupole_coupling_size_MHz": 10.8, "highest_NQR_line_MHz": 5.41}, "S2": {"Vzz_1e21_V_per_m2": 6.26, "asymmetry": 0.25, "isotope": "33S", "quadrupole_coupling_size_MHz": 10.5, "highest_NQR_line_MHz": 5.3}}}, "ground_state": {"method": "r²SCAN+rVV10", "program": "dft", "energy_above_hull_meV_per_atom": null, "magnetic_order": "antiferromagnetic"}, "notes_on_the_results": {"notes": ["In 10²¹ V/m², Vzz comes out as +11.7 (asymmetry 0.81) at Np. That isn't given as a value, since the f shell may be partly filled, and this calculation can't be relied on for which of its orbitals are filled.", "By Löwdin's projections, Bi's p orbital along the axis of Vzz holds 0.69 electrons, and the two across it 0.72 each on average. These counts move charge from anions to cations, so they compare only between sites with like neighbours, and to about 0.03 electron. In our tests an imbalance of under 0.2 electron followed the gradient poorly.", "Where the asymmetry is near 1, Vzz's sign and axis say little.", "The remaining notes are on the crystal's structure and ground state.", "An order of the f orbitals strains the crystal by up to 0.6%, which is averaged out in the structure that is given.", "The f electrons can settle in several states here, and a plain start needn't reach the lowest. So after a first relaxation and search of the magnetic orders, the DFT code searched for it, on coarse settings and with no symmetry imposed. The r²SCAN+rVV10 structure and order were then found again, starting from that search's orbitals, which may have less symmetry than the structure that is given. A lower state may still exist, as in a larger cell. The crystal isn't compared with competing phases, since their orbitals weren't searched in that way. The ground state wasn't run with spin–orbit coupling, since such a run can't be started from chosen orbitals here."]}, "run_times": {"this_property": ["r²SCAN+rVV10 single point with electric field gradients (16 atoms, 210 k-points, spin-polarised, 800 eV cutoff): 55 min on 16 vCPUs (Intel Xeon).", "r²SCAN+rVV10 single point (16 atoms, 210 k-points, spin-polarised): 12 min on 16 vCPUs (Intel Xeon).", "Together these used 18 vCPU-hours."]}}